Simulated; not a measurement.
{"formula": "EuNi5In", "space_group": "R-3m", "property": "optical response and colour of a metal", "method": {"name": "r²SCAN", "program": "dft", "known_error": "In our tests on 21 metals, its reflectance near 633 nm missed the measured one by 4 percentage points in the median, but by 19 to 28 in copper, TiN and AuAl₂, and in an earlier test by 38 in VN."}, "notes": ["The spectrum is that of independent particles, without local fields or spin–orbit coupling. The free electrons' damping isn't calculated, but taken as 0.1 eV. The transitions between bands are smeared by 0.1 eV, and their lifetimes, which would smooth peaks and dips, are left out.", "A reflectance is a flat surface's at normal incidence, and the colour is that of its mirror reflection in daylight. They and ε are means over polarisations. The film is free-standing and has that mean ε, and the sunlight is AM1.5G. The sphere is far smaller than the wavelength, and a value for a range is a mean over photon energy.", "These are the figures of the magnetic order that is given, and can change much with that order. The plasma energy and colour can be far off if the moments are false. r²SCAN misplaces the f levels of Eu, so the transitions from or to them are unreliable.", "The lowest plasmon is taken as the first energy at which ε₁ rises through zero with an ε₂ under 2, or under 5 if that zero is sharp. The strongest peak of energy loss can lie far higher. Over 8 eV ε₁ often grazes zero, so the plasmon can be many eV wide, and another zero could have counted. Its energy hasn't been tested against measurement.", "The remaining notes are on the crystal's structure and ground state.", "r²SCAN puts Eu's filled 4f levels too high, which narrows the gap of a compound of divalent Eu or closes it, and its volume can be 5% too small. It also binds trivalent Eu too weakly, by about 0.6 eV for each Eu atom beyond its usual error, in our test against measurement.", "r²SCAN can give a metal moments that are too large, or that the real one lacks, and can choose the wrong order."], "values": {"unscreened_plasma_energy_of_free_electrons_eV": 2.92, "least_unscreened_plasma_energy_over_polarisations_eV": 2.36, "polarisation_of_plasmon_and_onset": "across c", "lowest_plasmon_eV": 12.21, "interband_onset_eV": null, "reflectance_percent": {"450 nm": 55, "550 nm": 61, "633 nm": 63, "650 nm": 63}, "permittivity_at_633_nm": {"ε1": -8.2, "ε2": 21}, "interband_ε2": {"0.5 eV": 96, "0.75 eV": 73, "1 eV": 47, "1.25 eV": 35, "1.5 eV": 29, "2 eV": 20, "3 eV": 10, "5 eV": 6.3}, "plasmonic_quality_−ε1/ε2_at_633_nm": 0.4, "colour_CIELAB": {"L*": 82, "a*": 0, "b*": 5, "C*": 5}, "sunlight_absorbed_by_an_opaque_piece_percent": 35, "daylight_through_a_10_nm_film_percent": 25, "width_of_hyperbolic_range_eV": 0.0, "absorption_of_a_small_sphere_in_water_um2_per_um3": {"400 to 700 nm": 19, "700 to 1350 nm": 4.3}, "mean_interband_ε2_from_800_to_2500_nm": 53}, "structure": {"cell": {"a": 4.88, "c": 29.474}, "sites": [["Eu", "3a", 0, 0, 0], ["Eu", "3b", 0, 0, 0.5], ["Ni", "6c", 0, 0, 0.1662], ["Ni", "6c", 0, 0, 0.3001], ["Ni", "18h", 0.1659, 0.8341, 0.9007], ["In", "6c", 0, 0, 0.3896]], "relaxed_in": "r²SCAN", "starting_structure": "a measured one from the Crystallography Open Database"}, "ground_state": {"method": "r²SCAN", "program": "dft", "energy_above_hull_meV_per_atom": 8, "magnetic_order": "ferrimagnetic"}, "notes_on_the_results": {"notes": ["The free electrons' plasma energy is 2.92 eV (3.2 across c and 2.4 along c). The plasmon is given for light polarised across c, where the crystal conducts best. With the transitions between bands, the lowest plasmon lies at 12.21 eV, where that polarisation's ε₁ rises through zero and ε₂, with the free electrons' part, is 1.5.", "For light polarised across c, the ε₂ of the transitions between bands is already over 1 at 0.3 eV, the lowest energy that is looked at, so no onset is given. A clear window, in which it stays under 1 just above the plasmon, is looked for only where the plasmon lies under 5 eV.", "The absorption of a small sphere of it in water has no strong, clear peak between 0.5 and 5 eV, but rises to 81 μm² per μm³ by 5 eV. The sphere's plasmon needs ε₁ near −3.5 and a small ε₂.", "From 6.70 eV to 7.32 eV, ε₁ is negative for one polarisation and positive for another, and that is the widest of several such stretches. But to count as hyperbolic it has to be larger in size than ε₂ in both, and no such range is 0.05 eV wide. Within that stretch it comes nearest at 6.80 eV, where ε is −1.7 + 4.4i across c and 0.19 + 3.6i along c."]}, "run_times": {"this_property": ["r²SCAN single point with independent-particle optics (14 atoms, 400 k-points, 137 empty bands, k·p interpolation between the k-points, spin-polarised): 37 min on 16 vCPUs (AMD EPYC)."]}}